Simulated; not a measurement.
{"material": "amorphous SiO₂/largely crystalline HfO₂ with an oxide layer of 75% Pa and 25% Nb", "family": "dipole layers between amorphous silica and largely crystalline hafnia", "design": {"dopant": "Nb", "codopant": "Pa", "share": 75}, "added_cations_1e14_per_cm2": {"Nb": 1.81, "Pa": 5.44}, "method": "Learned potentials made this structure. NEP89 quenched the two films, and PET-MAD relaxed them, and then, with every mass set to 25 u, melted the middle of the stack at 5000 K, held it at 3200 K for 4.5 ps, cooled it to 1400 K in 9 ps and then to 100 K, and relaxed it. r²SCAN at 500 eV (PAW, Γ point, dipole correction) then relaxed it for up to 12 steps, towards 0.12 eV/Å. Atoms tagged 0 stayed where the potentials put them, and those tagged 2 moved as one body. The undoped stacks' and crystalline oxides' values were calculated beforehand in the DFT code, with the same PAW files. A threshold shift is the vacuum step of a blank, which is the same stack with a layer of HfO₂, less this stack's.", "check_against_measurements": "This method missed its check: for six elements, differences between mean shifts were 0.32 V off, where 0.25 was allowed and predicting no change gives 0.44. That supports a large change's direction, and not its size. The other quantities are unchecked. No measured shift was compared for Nb. No measured shift was compared for Pa.", "limits": "There is no silicon channel, gate metal or fixed charge, and the layer was put at the interface by hand. The potentials have no explicit long-range electrostatics. PET-MAD's energies favour large dipoles more than r²SCAN's do, so it probably exaggerates differences between layers. The slab's free faces can set its gap. The melt's height is fixed by an assumed volume for each oxide, which the added thickness mostly repeats.", "note": "This is one small glass. Its step scatters from glass to glass by 0.6 to 1.2 V, depending on the layer, so only the mean of many is a prediction. A state's shares are as the DFT code divides it among the atoms, and another division would give other shares.", "zero_of_the_shifts": "The blank only adds HfO₂ to HfO₂, which should shift nothing, yet its vacuum step lies 0.26 ± 0.05 V from that of the stack with no layer, for an unknown cause. So the zero of these shifts is unsure by about that much, and those from the blank were mostly more negative than the measured ones. This layer's mean shift is negative from the blank and positive from the stack with no layer, so the calculation doesn't show which way it moves a threshold.", "threshold_shift_of_all_cells_V": {"mean": -0.155, "standard_error": 0.06, "cells": 128, "mean_from_the_stack_with_no_layer": 0.11}, "r2SCAN": {"vacuum_step_hafnia_less_silica_eV": -1.212, "slab_gap_eV": 2.622, "highest_filled_state_shares": {"Si": 0.0, "O": 0.95, "Hf": 0.04, "Nb": 0.0, "Pa": 0.0}, "lowest_empty_state_shares": {"Si": 0.0, "O": 0.16, "Hf": 0.01, "Nb": 0.14, "Pa": 0.68}, "threshold_shift_V": -0.72, "largest_force_left_eV_per_angstrom": 0.115, "dopants": {"Nb": {"effective_coordination_number": 4.47, "oxygen_bond_angstrom": 1.911, "share_of_its_oxygens_on_Si": 0.1, "share_of_its_oxygens_on_Hf": 0.7}, "Pa": {"effective_coordination_number": 5.09, "oxygen_bond_angstrom": 2.17, "share_of_its_oxygens_on_Si": 0.28, "share_of_its_oxygens_on_Hf": 0.55}}, "Si_O_Si_bridges": 42, "oxygens_on_one_Si": 12, "O_O_bonds": 0}, "structure_from_the_learned_potentials": {"cell_angstrom": [10.5, 10.5, 30.0], "elements": "Si O O O O Si Si O O O Si O Si O O Si Si O Si Si O O O O O O O Si O O Si O O O O O O O Si O Si Si O O Si O Si O O O O Si O O O O Si O O O Si O O Si O O Si O O Si Si Si O Hf Hf O O O O O O O O Hf O Hf O O O O O Hf O Hf O Hf O O O O O Hf Hf O O Hf Hf O O O O O Hf Hf O O O O Hf Hf O O O O Hf Hf O O O O Hf Hf O O Hf Hf O Hf Hf O O O Hf O O O O Nb O O O O Pa Pa O O Pa O Nb O O O Pa O O Pa O Pa O O O O", "tags": "0000010110110111001010101011001011000011011001010110110111100001101001002212221211111122212121211221211122121112221111221221121112222221122122111111111111111111111111111111", "positions_angstrom": [[2.89, 8.423, 5.866], [7.888, 6.806, 6.214], [8.286, 2.009, 7.193], [9.665, 8.575, 5.718], [4.387, 8.602, 5.291], [10.005, 9.871, 12.538], [6.776, 9.222, 8.748], [5.641, 5.285, 12.066], [9.287, 3.363, 13.115], [8.072, 8.752, 7.884], [0.966, 0.262, 17.506], [10.368, 6.384, 10.519], [1.938, 3.24, 6.933], [7.269, 0.163, 9.39], [5.884, 9.013, 16.054], [8.989, 5.688, 10.033], [1.843, 8.073, 8.407], [3.144, 2.26, 6.454], [6.688, 6.504, 11.983], [1.388, 6.0, 6.408], [5.831, 2.098, 10.58], [4.971, 0.527, 5.701], [7.416, 10.39, 14.37], [1.742, 9.541, 5.509], [8.969, 4.163, 10.56], [8.966, 5.626, 8.402], [7.701, 6.464, 10.702], [9.334, 2.97, 11.569], [0.643, 9.047, 7.866], [0.4, 2.81, 6.629], [0.283, 0.889, 10.183], [2.182, 4.626, 6.17], [4.088, 10.03, 11.102], [0.227, 2.266, 11.073], [7.006, 9.18, 5.456], [5.868, 2.868, 6.145], [1.496, 6.551, 7.939], [10.315, 5.756, 6.11], [2.984, 0.756, 11.175], [5.983, 8.487, 9.931], [8.16, 8.385, 6.289], [6.996, 0.989, 10.763], [8.218, 1.788, 11.407], [10.125, 0.452, 6.238], [8.85, 5.644, 6.779], [1.784, 0.269, 10.204], [0.329, 9.528, 6.328], [2.029, 7.771, 9.997], [4.987, 1.571, 8.205], [9.913, 10.251, 10.946], [1.74, 6.689, 12.417], [9.874, 1.693, 7.21], [8.875, 8.75, 12.808], [6.504, 10.366, 11.819], [2.157, 7.042, 5.431], [5.773, 7.927, 12.303], [5.489, 9.208, 11.316], [2.17, 5.002, 10.582], [9.811, 0.651, 13.52], [5.635, 9.435, 7.621], [4.702, 1.822, 6.612], [6.578, 3.609, 8.507], [3.113, 8.473, 7.483], [1.459, 6.452, 10.85], [0.96, 9.29, 12.94], [1.97, 3.516, 8.518], [2.825, 3.724, 9.87], [10.328, 1.296, 8.695], [8.047, 4.34, 6.315], [5.384, 2.82, 9.218], [7.188, 3.207, 7.037], [5.518, 9.542, 6.007], [3.447, 2.118, 22.882], [10.446, 0.647, 24.275], [10.115, 7.557, 16.928], [6.942, 2.117, 22.886], [5.191, 4.605, 24.651], [5.197, 7.046, 24.702], [8.707, 8.568, 21.051], [5.198, 9.854, 24.648], [3.527, 1.689, 19.82], [6.343, 6.442, 15.734], [2.453, 0.916, 17.32], [0.336, 3.566, 16.553], [2.666, 0.93, 12.76], [10.45, 4.29, 20.381], [10.443, 4.645, 22.694], [10.441, 7.368, 22.889], [10.452, 9.896, 22.69], [6.698, 8.417, 18.817], [1.699, 9.851, 24.646], [4.489, 7.579, 15.961], [3.444, 4.646, 22.696], [4.938, 7.48, 19.556], [10.444, 2.12, 22.888], [7.126, 4.275, 20.559], [3.485, 3.728, 13.422], [3.444, 7.366, 22.892], [8.692, 4.605, 24.65], [3.84, 6.167, 20.455], [6.949, 7.364, 22.883], [6.544, 5.356, 17.44], [7.001, 9.983, 17.519], [1.682, 8.849, 21.015], [1.698, 1.793, 24.698], [3.447, 0.647, 24.273], [3.423, 4.269, 20.561], [8.69, 7.049, 24.709], [4.967, 8.838, 21.01], [3.377, 8.824, 14.734], [8.776, 3.165, 20.987], [3.45, 9.891, 22.691], [6.945, 5.898, 24.278], [8.693, 3.235, 23.177], [7.215, 3.593, 18.609], [8.917, 3.422, 16.099], [5.351, 0.615, 18.129], [2.467, 3.877, 16.698], [6.943, 0.649, 24.277], [8.694, 8.485, 23.174], [2.499, 7.062, 16.598], [1.692, 4.601, 24.65], [8.698, 9.858, 24.642], [6.505, 5.97, 19.557], [8.584, 2.125, 18.02], [1.694, 8.482, 23.174], [1.061, 2.723, 14.829], [4.337, 4.03, 9.396], [5.288, 3.535, 21.024], [5.192, 1.798, 24.704], [5.194, 3.237, 23.176], [5.197, 8.483, 23.175], [1.688, 7.043, 24.704], [6.945, 9.894, 22.693], [10.44, 5.897, 24.28], [8.27, 7.288, 19.528], [1.641, 3.395, 21.088], [1.695, 3.235, 23.174], [3.442, 5.896, 24.282], [10.396, 1.411, 16.998], [8.692, 1.798, 24.704], [6.946, 4.642, 22.695], [10.41, 9.475, 20.448], [8.903, 5.632, 20.47], [5.564, 3.956, 16.349], [3.105, 2.326, 10.689], [0.562, 5.556, 16.966], [2.563, 5.474, 17.699], [4.027, 1.797, 15.332], [6.575, 2.985, 13.888], [4.642, 6.383, 17.689], [3.934, 4.116, 18.605], [5.429, 4.681, 14.155], [1.725, 7.812, 14.217], [4.039, 6.23, 14.522], [0.88, 0.163, 19.164], [3.395, 10.237, 20.228], [7.468, 6.413, 13.415], [2.716, 2.261, 14.113], [7.497, 1.292, 16.552], [8.374, 0.369, 18.861], [8.506, 8.824, 16.53], [8.345, 1.894, 14.459], [0.749, 9.318, 16.8], [8.42, 6.368, 17.646], [4.178, 2.179, 17.484], [10.196, 7.385, 14.928], [7.652, 8.377, 14.497], [3.642, 8.821, 18.754], [10.204, 3.392, 18.595], [10.107, 8.051, 18.989], [1.627, 5.273, 19.334]]}, "structure_after_r2SCAN": {"cell_angstrom": [10.5, 10.5, 30.0], "elements": "Si O O O O Si Si O O O Si O Si O O Si Si O Si Si O O O O O O O Si O O Si O O O O O O O Si O Si Si O O Si O Si O O O O Si O O O O Si O O O Si O O Si O O Si O O Si Si Si O Hf Hf O O O O O O O O Hf O Hf O O O O O Hf O Hf O Hf O O O O O Hf Hf O O Hf Hf O O O O O Hf Hf O O O O Hf Hf O O O O Hf Hf O O O O Hf Hf O O Hf Hf O Hf Hf O O O Hf O O O O Nb O O O O Pa Pa O O Pa O Nb O O O Pa O O Pa O Pa O O O O", "tags": "0000010110110111001010101011001011000011011001010110110111100001101001002212221211111122212121211221211122121112221111221221121112222221122122111111111111111111111111111111", "positions_angstrom": [[2.89, 8.423, 5.866], [7.888, 6.806, 6.214], [8.286, 2.009, 7.193], [9.665, 8.575, 5.718], [4.387, 8.602, 5.291], [10.036, 9.818, 12.548], [6.776, 9.222, 8.748], [5.628, 5.274, 12.062], [9.279, 3.297, 13.124], [8.072, 8.752, 7.884], [0.982, 0.188, 17.565], [10.361, 6.389, 10.507], [1.938, 3.24, 6.933], [7.271, 0.163, 9.381], [5.92, 8.914, 16.047], [8.99, 5.678, 10.028], [1.843, 8.073, 8.407], [3.144, 2.26, 6.454], [6.673, 6.493, 11.964], [1.388, 6.0, 6.408], [5.836, 2.097, 10.572], [4.971, 0.527, 5.701], [7.478, 10.282, 14.375], [1.742, 9.541, 5.509], [8.987, 4.159, 10.574], [8.966, 5.626, 8.402], [7.698, 6.449, 10.695], [9.344, 2.949, 11.565], [0.643, 9.047, 7.866], [0.4, 2.81, 6.629], [0.298, 0.876, 10.176], [2.182, 4.626, 6.17], [4.108, 10.04, 11.088], [0.237, 2.251, 11.067], [7.006, 9.18, 5.456], [5.868, 2.868, 6.145], [1.496, 6.551, 7.939], [10.315, 5.756, 6.11], [2.995, 0.761, 11.155], [5.991, 8.484, 9.93], [8.16, 8.385, 6.289], [6.999, 0.988, 10.748], [8.23, 1.769, 11.384], [10.125, 0.452, 6.238], [8.85, 5.644, 6.779], [1.809, 0.276, 10.166], [0.329, 9.528, 6.328], [2.033, 7.768, 9.996], [4.987, 1.571, 8.205], [9.97, 10.216, 10.959], [1.707, 6.675, 12.402], [9.874, 1.693, 7.21], [8.906, 8.683, 12.813], [6.516, 10.37, 11.811], [2.157, 7.042, 5.431], [5.8, 7.931, 12.293], [5.504, 9.211, 11.311], [2.172, 5.005, 10.575], [9.8, 0.612, 13.504], [5.635, 9.435, 7.621], [4.702, 1.822, 6.612], [6.578, 3.609, 8.507], [3.113, 8.473, 7.483], [1.451, 6.447, 10.825], [0.967, 9.216, 13.017], [1.97, 3.516, 8.518], [2.829, 3.726, 9.863], [10.328, 1.296, 8.695], [8.047, 4.34, 6.315], [5.383, 2.821, 9.212], [7.188, 3.207, 7.037], [5.518, 9.542, 6.007], [3.391, 2.031, 22.9], [10.39, 0.56, 24.293], [10.124, 7.468, 17.012], [6.886, 2.03, 22.904], [5.135, 4.518, 24.669], [5.141, 6.959, 24.72], [8.656, 8.486, 21.07], [5.142, 9.767, 24.666], [3.542, 1.578, 19.772], [6.336, 6.328, 15.728], [2.454, 0.849, 17.35], [0.34, 3.482, 16.599], [2.652, 0.923, 12.735], [10.401, 4.207, 20.424], [10.387, 4.558, 22.712], [10.385, 7.282, 22.907], [10.396, 9.809, 22.708], [6.684, 8.351, 18.842], [1.643, 9.764, 24.664], [4.488, 7.519, 15.964], [3.388, 4.559, 22.714], [4.912, 7.432, 19.567], [10.388, 2.033, 22.906], [7.084, 4.194, 20.58], [3.57, 3.688, 13.508], [3.388, 7.279, 22.91], [8.636, 4.518, 24.668], [3.826, 6.09, 20.444], [6.893, 7.278, 22.901], [6.522, 5.27, 17.474], [7.007, 9.896, 17.526], [1.612, 8.792, 21.045], [1.642, 1.706, 24.716], [3.391, 0.56, 24.291], [3.402, 4.198, 20.588], [8.634, 6.962, 24.727], [4.902, 8.774, 21.032], [3.297, 8.75, 14.8], [8.732, 3.072, 20.997], [3.394, 9.804, 22.709], [6.889, 5.812, 24.296], [8.637, 3.148, 23.195], [7.176, 3.51, 18.622], [8.933, 3.309, 16.108], [5.387, 0.569, 18.067], [2.448, 3.764, 16.788], [6.887, 0.562, 24.295], [8.638, 8.398, 23.192], [2.488, 6.967, 16.6], [1.636, 4.514, 24.668], [8.642, 9.771, 24.66], [6.479, 5.896, 19.581], [8.583, 2.039, 18.061], [1.638, 8.395, 23.192], [1.073, 2.687, 14.838], [4.339, 4.033, 9.39], [5.245, 3.461, 21.054], [5.136, 1.711, 24.722], [5.138, 3.15, 23.194], [5.141, 8.396, 23.193], [1.632, 6.957, 24.722], [6.889, 9.808, 22.711], [10.384, 5.81, 24.298], [8.239, 7.194, 19.569], [1.604, 3.325, 21.097], [1.639, 3.148, 23.192], [3.386, 5.81, 24.3], [10.415, 1.339, 17.066], [8.636, 1.711, 24.722], [6.89, 4.556, 22.713], [10.33, 9.426, 20.47], [8.855, 5.542, 20.513], [5.521, 3.905, 16.352], [3.111, 2.336, 10.692], [0.56, 5.475, 16.973], [2.565, 5.402, 17.746], [3.961, 1.694, 15.375], [6.623, 2.958, 13.94], [4.641, 6.344, 17.707], [3.955, 4.064, 18.63], [5.488, 4.692, 14.163], [1.712, 7.69, 14.237], [4.028, 6.217, 14.499], [0.913, 0.091, 19.23], [3.302, 10.147, 20.331], [7.426, 6.364, 13.408], [2.719, 2.215, 14.12], [7.568, 1.183, 16.558], [8.392, 0.275, 18.901], [8.513, 8.73, 16.562], [8.35, 1.833, 14.47], [0.743, 9.239, 16.887], [8.404, 6.292, 17.675], [4.171, 2.116, 17.513], [10.188, 7.39, 14.982], [7.757, 8.295, 14.536], [3.59, 8.768, 18.827], [10.168, 3.336, 18.627], [10.076, 7.977, 19.035], [1.6, 5.224, 19.347]]}, "run_times": ["melt and quench of 2 cells with the learned potential PET-MAD, 64 runs (172 atoms): 2,257 to 5,533 s each on 4 vCPUs (AMD EPYC, Intel Xeon).", "r²SCAN relaxation, 128 runs (172 atoms): 308 to 2,374 s each on 16 vCPUs (AMD EPYC, Intel Xeon).", "HSE06 single point, 4 runs (172 atoms): 555 to 691 s each on 16 vCPUs (AMD EPYC)."]}